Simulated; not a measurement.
{"fragment": "TaCp(NH)(CO)", "formula": "TaC6H6NO", "abbreviations": {"Cp": "cyclopentadienyl, C5H5"}, "face": "ε-TaN(10-11)", "about": "Part of a network of reactions for the thermal atomic layer deposition of TaN on itself. The slab was cut from the crystal at rev-vdW-DF2's lattice (a = 5.210, c = 2.913 Å), and is 9.2 Å thick, with its lowest 58% of atoms held and N outermost. In rev-vdW-DF2 it had the lowest surface energy of 12 endings with the film's own formula, of 4 low-index faces that aren't polar, each in its smallest cell. In rev-vdW-DF2's tests of this slab with Cl, CO and an adatom, a finer k-mesh than the energies' moved an energy of adsorption by up to 0.02 eV (0.7%), a wider cell (where the site was the same) by 0.006 eV (0.3%), and more held layers by 0.03 eV (1.1%), where the percentages are of those energies' mean size. Vibrations are taken on a rigid slab, so by the reduced mass the stretch of a bond to one of its N, other than H's, can be a quarter or more too low. The film is taken to be this form of the crystal, though it may grow in another, or be amorphous.", "method": "Plane-wave PAW DFT. rev-vdW-DF2 made the structures and vibrations, from starts that learned potentials proposed, and r²SCAN+rVV10, optB88-vdW and RPBE are single points on those structures. optB88-vdW is close kin to rev-vdW-DF2, so their agreement shows little, and RPBE has no dispersion, so it binds large fragments too weakly. A star marks what is adsorbed. Each fragment is alone in its cell on a clean face, where a film that grows is crowded and rough. Energies are electronic, with no zero-point energy unless they say so. The slab is Ta48N48, with its lowest 56 atoms held, in a cell of 1.12 nm² by 27.5 Å, with a dipole correction. Its k-mesh is 2×2 shifted for structures and 3×3 shifted for energies, which are extrapolated from a Gaussian smearing of 0.2 eV. Each energy had a search for lower electronic states. rev-vdW-DF2's also tested for a magnet, and the other methods have spin only where it found one. Free molecules and solids were relaxed in rev-vdW-DF2 too, in cells and meshes of their own, and each method has one cutoff for them and the slab. Atoms count as bonded within 1.22 times the sum of their covalent radii plus 0.1 Å, and hollows of different stacking aren't told apart. Wavenumbers are with the slab held still, so by the reduced mass the stretch of a bond to one of its atoms is too low, by up to about half where that atom is much the lighter.", "search": "The learned potential PET-MAD relaxed 112 starts, which were made by docking it at random sites. It then tried 96 changes to the lowest. Another learned potential relaxed 144 more starts. DFT relaxed 5 of the proposed structures.", "known_errors": ["Against 9 binding energies of H, O and small molecules on Ru, Rh and Ir, derived from measurements, the mean absolute error was 0.33 eV (29% of the mean size) in rev-vdW-DF2, 0.49 (43%) in r²SCAN+rVV10, 0.33 (29%) in optB88-vdW and 0.29 (25%) in RPBE. In rev-vdW-DF2, all of them were too strong. RPBE's error is mostly that of NH₃ and two alkanes, which it binds too weakly or not at all. In rev-vdW-DF2, 7 differences between them of over 0.2 eV (0.61 on average) were 25% off, and 100% had the right sign. So rev-vdW-DF2 missed our pass mark (0.2 eV and 25%, with differences under 50% off and 85% right in sign). Trends between faces are barely tested. No measured case had a halogen, a precursor or a large ligand, or was on Mo or a compound.", "In all 26 whole reactions that were checked against tabulated enthalpies (of metal halides, carbonyls and RuO₄), all four methods put the way from the gaseous precursor to the film too far uphill, by a mean 1.6 to 1.9 eV a molecule (47% to 57% of the mean size). Their spread doesn't show this error, and how it's shared among the steps is unknown.", "A random 75 early fragments were searched again, about three times as hard and from another seed. In rev-vdW-DF2 that found a state over 0.1 eV lower (3% of a mean formation energy) in 6 of them, by at most 0.8 eV. The larger ones among them had had about 50 to 65 starts on PET-MAD, where later ones have 112."], "first_starts_that_became_something_else_on_PET-MAD": {"TaH(cyclo[CCHCHCHCH])(NH)(CO)*": 3, "TaCp(NH)* + CO*": 2, "Ta(cyclo[CCHCHCHCH])(HCO)(NH)*": 1, "TaH2(cyclo[CCCHCHCH])(NH)(CO)*": 1, "others": 2}, "formation_energy_eV": {"reaction": "Ta(solid) + 6 CH4(g) + H2O(g) + NH3(g) → TaCp(NH)(CO)* + 11.5 H2(g)", "rev-vdW-DF2": 2.58, "r²SCAN+rVV10": 3.17, "optB88-vdW": 2.37, "RPBE": 5.19, "range": "2.82 eV, 85% of their mean size (0.80 eV without RPBE)", "signs": "agree"}, "in_rev-vdW-DF2": {"bonded": "Ta to 2 N and 4 Ta; C to 2 Ta; O to 1 Ta; N to 2 Ta", "bonds_to_the_slab_Å": {"Ta1–N(s)": [2.19, 2.21], "Ta1–Ta(s)": [2.88, 3.1, 3.17, 3.36], "C12–Ta(s)": [2.21, 2.26], "O13–Ta(s)": [2.06], "N14–Ta(s)": [2.15, 2.29]}, "own_bonds_Å": {"Ta1–C2": 2.43, "Ta1–C4": 2.41, "C2–C4": 1.42, "Ta1–C6": 2.42, "C4–C6": 1.43, "Ta1–C8": 2.43, "C6–C8": 1.42, "Ta1–C10": 2.43, "C2–C10": 1.43, "C8–C10": 1.43, "Ta1–C12": 2.06, "C12–O13": 1.34, "Ta1–N14": 2.17}, "bader_charge_e": -0.98, "bader_charges_e": {"Ta1": 1.87, "C2": -0.13, "C4": -0.14, "C6": -0.13, "C8": -0.14, "C10": -0.16, "C12": -0.34, "O13": -1.1, "N14": -1.39}, "work_function_eV": {"clean": 4.28, "with_it": 3.83}, "d_band_centre_of_the_bonded_atoms_when_clean_eV": 0.92, "largest_move_of_a_slab_atom_Å": 0.2, "wavenumbers_cm-1": "52 70 74 127 138 152 187 270 301 307 314 350 410 433 461 561 600 602 641 794 808 814 822 831 832 866 899 912 1000 1006 1050 1057 1116 1164 1247 1356 1359 1419 1426 3136 3140 3150 3152 3162 3390", "poses_and_their_eV_above_it_on_the_structures_mesh": [["Ta to 2 N and 4 Ta; C to 2 Ta; O to 1 Ta; N to 2 Ta", 0.0], ["Ta to 2 N and 4 Ta; C to 2 Ta; O to 1 Ta; N to 1 Ta", 0.12], ["Ta to 1 N and 2 Ta; C to 2 Ta; O to 2 Ta; N to 1 Ta", 0.41]], "structure_Å": "Ta1 0.00 0.00 1.16; C2 0.77 0.37 3.43; H3 1.59 1.06 3.62; C4 -0.61 0.70 3.38; H5 -1.05 1.69 3.51; C6 -1.33 -0.50 3.11; H7 -2.41 -0.57 2.99; C8 -0.39 -1.56 2.99; H9 -0.63 -2.59 2.74; C10 0.91 -1.02 3.17; H11 1.85 -1.58 3.12; C12 -1.70 1.07 0.71; O13 -2.74 1.67 1.31; N14 1.65 1.37 0.87; H15 2.20 1.83 1.60; Ta(s) -1.55 -0.01 -1.27; Ta(s) 0.44 2.54 -0.69; Ta(s) 0.49 -2.62 -0.89; N(s) 0.45 0.47 -0.93; Ta(s) 2.62 0.03 -0.51; N(s) -0.99 -1.63 0.05; Ta(s) -2.68 2.63 -0.51"}, "run_times": ["a search for a fragment's poses with the learned potential PET-MAD (111 atoms): 1,111 s on 16 vCPUs (AMD EPYC).", "relaxations with a learned potential, and not DFT (111 atoms): 28 s on one shared H100.", "rev-vdW-DF2 relaxation of a slab, 6 runs (96 to 111 atoms): 72 to 1,959 s each on 16 vCPUs (AMD EPYC, Intel Xeon).", "rev-vdW-DF2 single point on a slab, with a search for lower electronic states, 3 runs (96 to 111 atoms): 88 to 2,114 s each on 16 vCPUs (AMD EPYC, Intel Xeon).", "r²SCAN+rVV10 single point on a slab, with a search for lower electronic states, 2 runs (96 to 111 atoms): 280 to 536 s each on 16 vCPUs (AMD EPYC, Intel Xeon).", "optB88-vdW single point on a slab, with a search for lower electronic states, 2 runs (96 to 111 atoms): 127 to 152 s each on 16 vCPUs (Intel Xeon).", "RPBE single point on a slab, with a search for lower electronic states, 2 runs (96 to 111 atoms): 103 to 165 s each on 16 vCPUs (Intel Xeon).", "rev-vdW-DF2 force constants of an adsorbate by finite differences in the DFT code, 3 runs (111 atoms): 1,043 to 1,707 s each on 16 vCPUs (AMD EPYC, Intel Xeon)."]}